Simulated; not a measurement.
{"formula": "ScPtSb", "space_group": "F-43m", "property": "point defect", "of": {"defect": "Ge on Sb's site"}, "method": {"name": "HSE06 supercell at one k-point, with the atoms held where r²SCAN left them after a search in PBEsol, and corrected for its size", "program": "VASP 6.6.1, with our DFT code for the band gap and the permittivities, and pydefect 0.10.1 for the correction", "known_error": "Only two deep acceptors' levels were checked, which were 0.06 and 0.13 eV deeper than measured."}, "notes": ["Charges from +1 to −1 were calculated, in a supercell of 48 atoms whose images lie 11.0 Å apart. There, at one mean-value k-point, away from Γ, VASP relaxed six defect structures with PBEsol, and then, with r²SCAN, the best at each charge that the defect held. A relaxation stops, often at its first step in the second functional, once it is predicted to gain under 4 meV more in the first or 8 meV in the second, and that gain is counted. One that runs out of steps may have up to 50 meV left. The size correction (after Kumagai and Oba) uses a static permittivity of 18.7.", "This method can miss carriers that trap themselves on low-spin Co in its oxides, so it may miss one on Pt here, and a shallow level may in truth be deep.", "Only the nearest neighbours are listed, so longer bonds may be left out.", "A shallow level's depth isn't the hybrid's own, since the model takes its mass and permittivity from the study in r²SCAN.", "The remaining notes are on the crystal's structure and ground state.", "With spin–orbit coupling a gap in r²SCAN is usually too narrow, so it needn't be nearer the real one than the gap without."], "caution": "Some of these results are doubtful; see the notes after them.", "values": {"host_band_gap_eV": 0.94, "stable_charges": [0, -1], "transition_levels": [{"charges": "0/-1", "above_valence_band_eV": 0.02, "below_conduction_band_eV": 0.92, "kind": "shallow acceptor"}]}, "structure": {"cell": {"a": 6.352}, "sites": [["Sc", "4a", 0, 0, 0], ["Pt", "4c", 0.25, 0.25, 0.25], ["Sb", "4b", 0.5, 0.5, 0.5]], "relaxed_in": "r²SCAN", "starting_structure": "a calculated one from the Materials Project"}, "ground_state": {"method": "r²SCAN", "program": "our DFT code", "energy_above_hull_meV_per_atom": 0, "magnetic_order": "none"}, "notes_on_the_results": {"notes": ["VASP then ran HSE06 on two of the defect's structures and on the perfect cell, with the atoms held. Those are the states that were stable in r²SCAN or might become so, and the hybrid hasn't tested any other charge. The valence-band top is the perfect cell's highest level, moved by r²SCAN's step from its k-point to the true top, and the gap of 0.9 eV is HSE06's by our DFT code. These values leave out spin–orbit coupling, which narrows the ground state's gap by 0.16 eV.", "As the Fermi level rises through the gap, the defect's charge goes from 0 to −1. (0/−1) is shallow: no deeper state of its hole was found, and a hydrogen-like model with a calculated band mass of 0.54 free-electron masses binds it by roughly 0.021 eV. No positive state was found to be stable in the gap.", "Counting from the valence-band top, the study from r²SCAN's energies, in the same gap, has (0/−1) shallow, about 0.021 eV from the valence-band top by a hydrogen-like model.", "At a charge of −1, it has 4 Pt at 2.70 Å and 6 Sc at 3.12 Å, where Sb had 4 Pt at 2.75 Å and 6 Sc at 3.18 Å.", "In HSE06 some of the charge is in a band at a charge of 0, so that state is left out.", "These further numbers aren't settled. A state at a charge of 0 isn't counted, since some of the charge is in a band. If it is counted, then by HSE06's own states, at 0 and −1, (0/−1) lies 0.21 eV inside the valence band. The energy of so spread a hole depends on the cell. At its one k-point, the perfect crystal's highest filled level lies 0.48 eV below the valence-band top, and the hole gains up to 0.13 eV by exchange with itself.", "The remaining notes are on the crystal's structure and ground state.", "Without spin–orbit coupling, a narrow gap in r²SCAN of a compound of Sb, Te, Hg or Tl can be too wide as well as too narrow."]}, "run_times": {"this_property": ["Our DFT code, r²SCAN single point (3 atoms, 5×5×5 k-mesh): 4 s on 4 vCPUs (Intel Xeon).", "Our DFT code, HSE06 single point (3 atoms, 6×6×6 k-mesh): 6 s on 16 vCPUs (AMD EPYC).", "Our DFT code, r²SCAN single point with band energies (3 atoms, 7×7×7 k-mesh, bands at 4 k-points): 6 s on 4 vCPUs (AMD EPYC).", "Our DFT code, r²SCAN DFPT Γ-point phonons, permittivity and Born charges with their ground state (3 atoms, 7×7×7 k-mesh, further k-points of its own for the field's response): 21 s on 4 vCPUs (Intel Xeon).", "pydefect, finite-size charge corrections, 6 runs: 2 to 3 s each on 4 vCPUs, summing to 13 s.", "Its runs, timed or not, include those on the perfect crystal, and the semilocal search for the defect's structures."]}}